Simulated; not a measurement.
{"formula": "CoIrZn", "space_group": "I4mm", "property": "magnetic ground state among collinear orders", "method": {"name": "r²SCAN", "program": "dft", "known_error": "On metals of V to Ni other than oxides and halides in our tests, it told rightly whether a magnet has a net moment or is an antiferromagnet in 82 of 96, made strong magnets' net moments 14% too large on average, and gave moments to 13 of 22 that have no magnetic order. Its competing phases and elements may have used any of our builds. Put on one zero, their energies agreed within 0.13 meV per atom in nine of ten, but about one magnetic run in fifty ended in another state."}, "notes": ["The moments are spins alone, and a site's is that within a sphere whose radius is about 0.4 of its atom's shortest bond.", "The values with spin–orbit coupling rest on a further run, with no atom moved and the spins started along c. All the others leave it out.", "Moments that are too large can reverse the polarisation's sign, as they do in iron.", "r²SCAN puts the magnetic metals Cr, Fe and Co too low in energy beside many of their compounds, so one that has been made can seem unstable, most of all where that element is among its competing phases.", "In our tests r²SCAN made most magnetic metals' net moments too large, a few by over half. A weak moment can be several times too large, and even a large one may not be real."], "caution": "Some of these results are doubtful; see the notes after them.", "values": {"magnetic_order": "ferromagnetic", "kind_of_order_is_decided_in_this_method": true, "net_moment_μB_per_formula_unit": 2.39, "magnetisation_T": 0.72, "site_moments_μB": {"Co": 1.94, "Ir": 0.58, "Zn": -0.04}, "spin_polarisation_at_fermi_level_percent": -12, "with_spin_orbit": {"sizes_of_spin_moments_μB": {"Co": 1.93, "Ir": 0.56}, "net_spin_moment_μB_per_formula_unit": 2.36}, "without_it_on_the_same_k_points": {"sizes_of_spin_moments_μB": {"Co": 1.94, "Ir": 0.58}, "net_spin_moment_μB_per_formula_unit": 2.39}, "list_of_orders": [{"order": "parallel spins", "energy_meV_per_magnetic_atom": 0}, {"order": "spins opposed in none of the Co–Co pairs at 2.84 Å and half at 5.18 Å", "energy_meV_per_magnetic_atom": 22}, {"order": "spins opposed in none of the Co–Co pairs at 2.84 Å and all at 5.18 Å", "energy_meV_per_magnetic_atom": 54}, {"order": "spins opposed in half of the Co–Co pairs at 2.84 Å and half at 5.18 Å", "energy_meV_per_magnetic_atom": 137}, {"order": "spins opposed in all of the Co–Co pairs at 2.84 Å and half at 5.18 Å", "energy_meV_per_magnetic_atom": 230}]}, "structure": {"cell": {"a": 2.834, "c": 9.575}, "sites": [["Co", "2a", 0, 0, 0], ["Ir", "2a", 0, 0, 0.3392], ["Zn", "2a", 0, 0, 0.6614]], "relaxed_in": "r²SCAN", "starting_structure": "a calculated one from the Alexandria database"}, "ground_state": {"method": "r²SCAN", "program": "dft", "energy_above_hull_meV_per_atom": 101}, "notes_on_the_results": {"notes": ["By their coarse meshes of k-points, the list's energies can be several meV off.", "The polarisation is averaged over about 0.1 eV, and is negative since it favours the minority spin.", "This is the lowest state found from 13 collinear starts. The list's distances and energies, per Co, are from rougher runs with fewer k-points, on the structure relaxed from parallel spins. With the two compared states relaxed and with the full k-points, the best other state of short period (spins opposed in none of the pairs at 2.84 Å and all at 5.18 Å) lies 46 meV per Co higher. An order that turns over less often, as with two layers up and two down, or unevenly, as with one spin in four, lies closer to parallel spins, at +23 meV per Co with the full k-points, but isn't counted as the best other state. The list leaves out further states, from +166 up."]}}